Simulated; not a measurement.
{"formula": "Ni3TeO6", "space_group": "R-3", "property": "relaxed structure and formation energy", "method": {"name": "r²SCAN+U (U = 2.4 eV on Ni)", "program": "dft", "known_error": "On oxides and halides with a U in our tests, it missed measured formation enthalpies by 0.03 eV per atom and volumes by 1% on average. Its competing phases and elements may have used any of our builds. Put on one zero, their energies agreed within 0.13 meV per atom in nine of ten, but about one magnetic run in fifty ended in another state."}, "notes": ["A learned potential took the relaxation's first steps, and DFT finished it. No distortion of lower symmetry was looked for, except any that an order of spins or orbitals brings, so the crystal may be unstable against one.", "The values with spin–orbit coupling rest on a further run, with no atom moved and the spins started along c. All the others leave it out.", "The hull is built from a list of measured and predicted phases of these elements, in the same method. Most of those were relaxed by a learned potential and then loosely by DFT, which in a few left the potential's cell as it was.", "The energies of the metals with a U, and of O₂, F₂ and Cl₂, each have a shift that is fitted to measured formation enthalpies.", "A label such as Te1 counts that element's sites, in the structure's order.", "The formation energy is relative to Ni's fitted energy, trigonal Te and O₂'s fitted energy.", "In our tests on oxides of divalent Mn or Ni, the gap in r²SCAN with a U was mostly too narrow, by up to 1.8 eV.", "r²SCAN+U can choose the wrong magnetic order, or give one to a crystal that really has none."], "values": {"formation_energy_eV_per_atom": -1.224, "energy_above_hull_meV_per_atom": 39, "band_gap_eV": 2.74, "gap_is_direct": false, "least_direct_gap_eV": 2.8, "density_g_per_cm3": 6.09, "volume_Å3_per_atom": 10.89, "magnetic_order": "antiferromagnetic", "kind_of_order_is_decided_in_this_method": true, "net_moment_μB_per_formula_unit": 0.0, "formation_energy_with_spin_orbit_eV_per_atom": -1.216, "band_gap_with_spin_orbit_eV": 2.74, "dimensions_of_bonding": 3, "is_polar": false, "nearest_neighbours_Å": {"Te–O": 1.93, "Ni–O": 2.02}, "neighbours": {"Ni": "6 O at 2.02 to 2.27 Å", "Te1": "6 O at 1.93 Å [TeO₆ octahedron, angles 85 to 95°]", "Te2": "6 O at 1.93 Å [TeO₆ octahedron, angles 87 to 93°]", "O1": "1 Te at 1.93 Å and 3 Ni (2 at 2.06 and 1 at 2.14 Å)", "O2": "1 Te at 1.93 Å and 3 Ni (1 at 2.02, 1 at 2.10 and 1 at 2.27 Å)"}, "shortest_distances_of_other_pairs_Å": {"Ni–Ni": 3.14}, "lowest_mixture_of_other_formulas": [{"formula": "NiTeO4", "space_group": "P2_1/c", "share_of_atoms": 0.6, "formation_energy_eV_per_atom": -1.219, "structure_is_from": "the Materials Project"}, {"formula": "NiO", "space_group": "Fm-3m", "share_of_atoms": 0.4, "formation_energy_eV_per_atom": -1.234, "structure_is_from": "the Materials Project"}], "energy_above_that_mixture_meV_per_atom": 1}, "measured": ["Measured on Ni3TeO6 (R3): band gap 2.6 eV (single crystal, optical transmittance).", "Measured on Ni3TeO6 (R3): formation enthalpy -1265 kJ/mol (powder, 298 K, transpiration vapour pressure).", "Measured on Ni3TeO6 (R3): optical gap 2.6 eV (roughly, the onset of strong interband transitions, at 4.2 and 300 K, from optical transmittance, on a single crystal).", "Measured on Ni3TeO6 (R3): volume 10.37 Å³/atom (292 K, diffraction).", "Measured on Ni3TeO6 (R3): volume 10.34 Å³/atom (diffraction)."], "structure": {"cell": {"a": 8.555, "c": 10.311}, "sites": [["Ni", "18f", 0.0446, 0.2644, 0.2088], ["Te", "3a", 0, 0, 0], ["Te", "3b", 0, 0, 0.5], ["O", "18f", 0.0259, 0.1882, 0.8837], ["O", "18f", 0.0302, 0.2026, 0.3989]], "relaxed_in": "r²SCAN+U (U = 2.4 eV on Ni)", "before_relaxation": {"source": "a calculated one from the Alexandria database", "space_group": "R-3", "cell": {"a": 8.631, "c": 10.425}, "sites": [["Ni", "18f", 0.044, 0.2638, 0.2095], ["Te", "3a", 0, 0, 0], ["Te", "3b", 0, 0, 0.5], ["O", "18f", 0.0261, 0.1884, 0.8832], ["O", "18f", 0.0308, 0.2038, 0.3993]]}}, "notes_on_the_results": {"notes": ["Through its 6 O, Ni shares edges with 4 Ni and 2 Te, and corners with 4 Ni (Ni–O–Ni 119 to 121°) and 2 Te. Through its 6 O, each Te shares edges with 6 Ni, and corners with 6 Ni.", "The crystal lies 39 meV per atom above another structure of this formula, a measured one (COD 2211031) in space group R3. That structure has a formation energy of −1.263 eV per atom and 10.4 Å³ per atom, and is listed with 10 atoms in its primitive cell. On its own mesh of k-points, that structure's gap is 2.4 eV in r²SCAN+U (a full calculation may find another magnetic order, and a gap that differs by about 1 eV).", "The relaxed crystal is itself among the listed phases, one built by analogy with a form of Mn₃TeO₆.", "Occupations of the d shells' natural orbitals, out of 1 for each spin, with U = 2.4 eV on Ni: Ni, majority 1.00 × 4, 0.99 and minority 1.00, 0.99 × 2, 0.14, 0.12.", "The band gap is indirect, from a point near k = (0.2, −0.07, 0.77) to Γ. The least direct gap lies at Γ. Here k is in the reciprocal axes of the conventional cell."]}, "run_times": {"relaxation_and_ground_state": ["The learned potential PET-OMat, first guess at the structure, which DFT may not use (20 atoms): 14 s on 4 vCPUs (AMD EPYC).", "r²SCAN+U single point, 5 runs (20 atoms): from 11 s (54 k-points, light settings) to 21 s (54 k-points, spin-polarised, light settings) on 4 vCPUs (AMD EPYC), summing to 80 s.", "r²SCAN+U single point, 15 runs (spin-polarised): from 8 s (40 atoms, 3×3×3 k-mesh, light settings) to 62 s (20 atoms, 196 k-points) on 16 vCPUs (AMD EPYC), summing to 5.2 min.", "r²SCAN+U relaxation, 3 runs (20 atoms, spin-polarised): from 12 s (54 k-points, 5 steps) to 88 s (196 k-points, 4 steps) on 16 vCPUs (AMD EPYC), summing to 3.1 min.", "r²SCAN+U single point with band energies, 3 runs (20 atoms, spin-polarised): from 18 s (36 k-points, bands at 15 k-points) to 88 s (196 k-points, bands at 175 k-points) on 16 vCPUs (AMD EPYC), summing to 2.6 min.", "r²SCAN+U+SOC single point with band energies (20 atoms, 36 k-points, bands at 15 k-points): 61 s on 16 vCPUs (AMD EPYC).", "Together these used 3.3 vCPU-hours."]}}